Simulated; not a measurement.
{"formula": "La2PdTe", "space_group": "Cmcm", "property": "plasma frequency and Fermi velocity", "method": {"name": "r²SCAN+rVV10", "program": "The DFT code and BoltzTraP2 26.3.1", "known_error": "In our tests on 28 metals, its plasma frequencies missed the measured ones by 13% in the median and were mostly too high, most of all in the magnets Fe and FeSn, at 1.7 and 2.6 times the measured."}, "notes": ["BoltzTraP2 interpolated the bands from 417 irreducible k-points. The sums over the Fermi surface are at 300 K, without spin–orbit coupling. The plasma frequency is Drude's, unscreened. All electrons are taken to have one mean free path λ, which isn't calculated. Correlations that make electrons heavier are left out."], "values": {"plasma_frequency_eV": 2.35, "rms_fermi_velocity_1e5_m_per_s": 3.05, "resistivity_times_mean_free_path_1e-16_ohm_m2": 29.7, "lowest_plasma_frequency_eV": 1.51, "highest_plasma_frequency_eV": 2.73, "resistivity_times_mean_free_path_along_best_axis_1e-16_ohm_m2": 23.0, "resistivity_times_mean_free_path_along_worst_axis_1e-16_ohm_m2": 56.9}, "structure": {"cell": {"a": 4.209, "b": 23.673, "c": 4.765}, "sites": [["La", "4c", 0, 0.0551, 0.25], ["La", "4c", 0, 0.3289, 0.25], ["Pd", "4c", 0, 0.46, 0.25], ["Te", "4c", 0, 0.1908, 0.25]], "relaxed_in": "r²SCAN+rVV10", "starting_structure": "a calculated one from the Alexandria database"}, "ground_state": {"method": "r²SCAN+rVV10", "program": "dft", "energy_above_hull_meV_per_atom": 85, "magnetic_order": "none"}, "notes_on_the_results": {"notes": ["The plasma frequency is 2.73 eV along a, 2.60 along c and 1.51 along b, with a root mean square of 2.35. On their own k-mesh, these sums have 0.67 states per eV and atom at the Fermi level.", "The resistivity times λ is 23.0 × 10⁻¹⁶ Ω m² along a, 25.0 along c and 56.9 along b, with a harmonic mean of 29.7."]}, "run_times": {"this_property": ["r²SCAN+rVV10 single point with band energies, 5 runs (8 atoms, 200 k-points): from 10 s (bands at 79 k-points) to 28 s (bands at 320 k-points) on 16 vCPUs, summing to 1.7 min.", "BoltzTraP2, band interpolation and Boltzmann transport, 3 runs (8 atoms): from 5 s (5 bands, 417 irreducible k-points) to 7 s (5 bands, 204 irreducible k-points) on 4 vCPUs, summing to 18 s.", "Together these used 28 vCPU-minutes."]}}